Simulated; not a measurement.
{"formula": "MnInF3", "space_group": "P-1", "property": "electronic permittivity and Born charges", "method": {"name": "HSE06 perturbation theory, with the ions held, on the structure from r²SCAN+U+rVV10 (U = 1.7 eV on Mn), in its magnetic order", "program": "dft", "known_error": "In our tests of HSE06 on 15 magnetic insulators, beside four in which it gave no value or didn't finish, the electronic permittivity was typically 6% from the measured one, and no crystal's mean error was much over 10%, except in two compounds of Eu, whose values were 20 and 51% too high."}, "notes": ["The indices and the reflectance, at normal incidence, hold well below the gap and above the vibrations, and the polarisability is by Clausius and Mossotti's relation. A single permittivity is a mean over directions, and the single index and the reflectance follow from the mean electronic permittivity. The principal indices are listed lowest first, and the birefringence is their spread.", "Tensors have x along a and y in the plane of a and b, and a Born tensor is that of the atom at its site's listed position, with a row for each direction of the field. An element's sites are numbered in the structure's order.", "The structure's stability wasn't tested in HSE06.", "The remaining notes are on the crystal's structure and ground state.", "In our tests on five chlorides and bromides, the gap in r²SCAN with a U was up to 1.5 eV too narrow. We have tested no fluoride, whose gap may be several eV too narrow.", "r²SCAN+U+rVV10 can choose the wrong magnetic order, or give one to a crystal that really has none."], "caution": "The crystal's structure or ground state is in some doubt; see the notes after the results.", "values": {"electronic_permittivity": 3.86, "refractive_index": 1.96, "principal_refractive_indices": [1.775, 1.806, 2.272], "birefringence": 0.497, "reflectance_below_the_gap": 0.106, "electronic_polarisability_Å3_per_formula_unit": 9.35, "electronic_permittivity_tensor": [[3.27, -0.35, 0.01], [-0.35, 5.03, -0.35], [0.01, -0.35, 3.27]], "born_charges_e": [{"site": "Mn", "mean": 2.59, "tensor": [[2.36, -0.08, 0.04], [-0.04, 2.63, -0.35], [0, -0.09, 2.79]]}, {"site": "In", "mean": 1.8, "tensor": [[2.11, 0.32, -0.09], [0.58, 1.87, 0.34], [-0.18, -0.01, 1.42]]}, {"site": "F1", "mean": -1.38, "tensor": [[-1.61, 0.07, 0.45], [0.25, -0.9, 0], [0.4, -0.14, -1.63]]}, {"site": "F2", "mean": -1.65, "tensor": [[-1.29, -0.32, -0.36], [-0.74, -2.32, -0.01], [-0.24, 0.36, -1.35]]}, {"site": "F3", "mean": -1.36, "tensor": [[-1.58, 0.01, -0.04], [-0.05, -1.28, 0.03], [0.02, -0.13, -1.22]]}]}, "structure": {"cell": {"a": 4.272, "b": 5.878, "c": 6.909, "alpha": 98.72, "beta": 92.99, "gamma": 109.55}, "sites": [["Mn", "2i", 0.1203, 0.2687, 0.4209], ["In", "2i", 0.3852, 0.7628, 0.1047], ["F", "2i", 0.0489, 0.893, 0.3295], ["F", "2i", 0.0711, 0.3636, 0.146], ["F", "2i", 0.3416, 0.6496, 0.554]], "relaxed_in": "r²SCAN+U+rVV10 (U = 1.7 eV on Mn)", "starting_structure": "a calculated one from the Alexandria database"}, "ground_state": {"method": "r²SCAN+U+rVV10", "program": "dft", "energy_above_hull_meV_per_atom": 88, "magnetic_order": "antiferromagnetic"}, "notes_on_the_results": {"notes": ["The remaining notes are on the crystal's structure and ground state.", "The crystal's relaxation began in space group C2/m with 10 atoms in the primitive cell, and didn't keep that symmetry.", "Another structure of this formula, one from the Materials Project in space group R3m, lies 33 meV per atom below the crystal."]}, "run_times": {"this_property": ["HSE06 single point (20 atoms, 18 k-points, spin-polarised): 37 s on 16 vCPUs (AMD EPYC).", "HSE06 DFPT permittivity and Born charges with their ground state (20 atoms, 18 k-points, further k-points of its own for the field's response, spin-polarised): 21 min on 32 vCPUs (Intel Xeon).", "Together these used 11 vCPU-hours."]}}